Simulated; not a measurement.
{"formula": "PtAuZn2", "space_group": "Cmmm", "property": "plasma frequency and Fermi velocity", "method": {"name": "r²SCAN", "program": "The DFT code and BoltzTraP2 26.3.1", "known_error": "In our tests on 28 metals, its plasma frequencies missed the measured ones by 13% in the median and were mostly too high, most of all in the magnets Fe and FeSn, at 1.7 and 2.6 times the measured."}, "notes": ["BoltzTraP2 interpolated the bands from 545 irreducible k-points. The sums over the Fermi surface are at 300 K, without spin–orbit coupling. The plasma frequency is Drude's, unscreened. All electrons are taken to have one mean free path λ, which isn't calculated. Correlations that make electrons heavier are left out."], "caution": "The crystal's structure or ground state is in some doubt; see the notes after the results.", "structure": {"cell": {"a": 5.618, "b": 7.303, "c": 2.893}, "sites": [["Pt", "2a", 0, 0, 0], ["Au", "2b", 0.5, 0, 0], ["Zn", "4f", 0.25, 0.25, 0.5]], "relaxed_in": "r²SCAN", "starting_structure": "a calculated one from the Alexandria database"}, "values": {"plasma_frequency_eV": 7.13, "rms_fermi_velocity_1e5_m_per_s": 10.6, "resistivity_times_mean_free_path_1e-16_ohm_m2": 11.4, "lowest_plasma_frequency_eV": 6.0, "highest_plasma_frequency_eV": 8.57, "resistivity_times_mean_free_path_along_best_axis_1e-16_ohm_m2": 8.32, "resistivity_times_mean_free_path_along_worst_axis_1e-16_ohm_m2": 15.1}, "ground_state": {"method": "r²SCAN", "program": "dft", "energy_above_hull_meV_per_atom": 24, "magnetic_order": "none"}, "notes_on_the_results": {"notes": ["The plasma frequency is 8.57 eV along b, 6.54 along a and 6.00 along c, with a root mean square of 7.13. On their own k-mesh, these sums have 0.26 states per eV and atom at the Fermi level.", "The resistivity times λ is 8.32 × 10⁻¹⁶ Ω m² along b, 13.0 along a and 15.1 along c, with a harmonic mean of 11.4.", "The remaining notes are on the crystal's structure and ground state.", "Another structure of this formula, one from Alexandria in space group P4/mmm, lies 9 meV per atom below the crystal."]}, "run_times": {"this_property": ["r²SCAN single point with band energies, 3 runs (4 atoms, 686 k-points): from 15 s (bands at 217 k-points) to 18 s (bands at 320 k-points) on 4 vCPUs (Intel Xeon), summing to 49 s.", "BoltzTraP2, band interpolation and Boltzmann transport, 2 runs (4 atoms, 3 bands): 7 s (545 irreducible k-points) and 9 s (217 irreducible k-points) on 4 vCPUs (Intel Xeon).", "Together these used 4.3 vCPU-minutes."]}}